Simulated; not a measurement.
{"formula": "CrHf3Te8", "space_group": "R-3m", "property": "altermagnetism and spin splitting", "method": {"name": "r²SCAN+rVV10", "program": "dft", "known_error": "Its classing of a given order agreed with a second analysis for all 137 antiferromagnets in our tests, so it is as sure as the calculated order and structure."}, "notes": ["These values belong to the calculated collinear order, which may well not be the real one, and another order would have others.", "The values leave out spin–orbit coupling.", "The remaining notes are on the crystal's structure and ground state.", "r²SCAN+rVV10 can give a metal moments that are too large, or that the real one lacks, and can choose the wrong order."], "structure": {"cell": {"a": 7.819, "c": 20.729}, "sites": [["Cr", "3a", 0, 0, 0], ["Hf", "9e", 0.5, 0, 0], ["Te", "6c", 0, 0, 0.2476], ["Te", "18h", 0.1614, 0.8386, 0.0829]], "relaxed_in": "r²SCAN+rVV10", "starting_structure": "a calculated one from the Alexandria database"}, "values": {"is_altermagnet": false, "largest_spin_moment_within_a_sphere_μB": 3.1}, "ground_state": {"method": "r²SCAN+rVV10", "program": "dft", "energy_above_hull_meV_per_atom": 26, "magnetic_order": "antiferromagnetic"}, "notes_on_the_results": {"notes": ["In the calculated order, spins are opposed in 2/3 of the Cr–Cr pairs at 7.82 Å and in 2/3 at 8.25 Å. The real crystal's pattern can be another.", "It isn't an altermagnet, since a translation takes one spin's atoms to the other's, which makes the two spins' bands the same at every k-point. None of the orders that were searched is one.", "The remaining notes are on the crystal's structure and ground state.", "The crystal's relaxation began in space group C2/m with 12 atoms in the primitive cell, and ended within 0.03 Å of the higher symmetry of space group R-3m."]}}